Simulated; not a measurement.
{"formula": "Sr4SiAs4", "space_group": "P4_2/nmc", "property": "band gap", "method": {"name": "HSE06, without phonons or spin–orbit coupling, but for the values that name the coupling", "program": "dft", "known_error": "In our tests on 27 semiconductors to which it gave under 1 eV, HSE06 missed the measured gap by 0.2 eV on average."}, "notes": ["HSE06's band edges were sought on its k-mesh, at points where the ground state's bands lie at or near their edges, and where its own levels pointed to a narrower gap. So a place that symmetry doesn't fix is usually taken from those bands, and is only rough.", "Coordinates of k are in the reciprocal axes of the conventional cell."], "caution": "The crystal's structure or ground state is in some doubt; see the notes after the results.", "structure": {"origin_choice": 2, "cell": {"a": 8.884, "c": 6.505}, "sites": [["Sr", "8g", 0.25, 0.0184, 0.5661], ["Si", "2a", 0.75, 0.25, 0.75], ["As", "8g", 0.25, 0.5248, 0.0487]], "relaxed_in": "r²SCAN+rVV10", "starting_structure": "a calculated one from the Alexandria database"}, "values": {"band_gap_eV": 0.98, "gap_type": "direct", "valence_top_at": "near k = (0, 0, 0.07)", "conduction_bottom_at": "near k = (0, 0, 0.07)", "least_direct_gap_eV": 0.98, "band_gap_with_spin_orbit_eV": 0.93}, "ground_state": {"method": "r²SCAN+rVV10", "program": "dft", "energy_above_hull_meV_per_atom": 31, "band_gap_eV": 0.65, "magnetic_order": "none"}, "notes_on_the_results": {"notes": ["The gap with spin–orbit coupling is HSE06's, less the 0.05 eV that the coupling takes from the gap in r²SCAN on this structure.", "The remaining notes are on the crystal's structure and ground state.", "The crystal lies 31 meV per atom above another structure of this formula, one from the Materials Project in space group P-43n."]}, "run_times": {"this_property": ["HSE06 single point with band energies (18 atoms, 36 k-points, bands at 6 k-points): 33 s on 16 vCPUs (AMD EPYC).", "r²SCAN single point, 2 runs (18 atoms): 12 s (16 k-points) and 20 s (72 k-points) on 4 vCPUs (AMD EPYC).", "r²SCAN single point with band energies (18 atoms, 54 k-points, bands at 54 k-points): 19 s on 16 vCPUs (AMD EPYC).", "r²SCAN single point with band energies, 2 runs (18 atoms, 54 k-points): 20 s (bands at 3 k-points) and 21 s (bands at 6 k-points) on 4 vCPUs (AMD EPYC).", "r²SCAN+SOC single point with band energies (18 atoms, 36 k-points, with a search for the band edges over many further k-points): 27 s on 16 vCPUs (AMD EPYC).", "Together these used 26 vCPU-minutes.", "Of these, the runs added for a study of the band edges with spin–orbit coupling (methods run: r²SCAN, r²SCAN+SOC) used 17 vCPU-minutes.", "A calculation may also rest on runs that weren't added for it."]}}